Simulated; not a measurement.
{"formula": "Cu2HgSiTe4", "space_group": "I-42m", "property": "dielectric response", "method": {"name": "r²SCAN perturbation theory for the field, and r²SCAN+rVV10 finite displacements for the vibrations, at 0 K", "program": "dft", "known_error": "In our tests against measurements, in r²SCAN, electronic permittivities were typically 5% off (81 crystals)."}, "notes": ["The remaining notes are on the crystal's structure and ground state.", "The ground state's two gaps alone don't show whether spin–orbit coupling has inverted the bands.", "r²SCAN+rVV10 puts Cu's and Ag's filled d levels too high, so such a compound's gap is typically 0.6 to 1.1 eV too narrow, and can close.", "With spin–orbit coupling a gap in r²SCAN+rVV10 is usually too narrow, unless the bands are inverted, so it needn't be nearer the real one than the gap without."], "caution": "Some of these results are doubtful; see the notes after them.", "structure": {"cell": {"a": 6.117, "c": 11.78}, "sites": [["Cu", "4d", 0, 0.5, 0.25], ["Hg", "2a", 0, 0, 0], ["Si", "2b", 0, 0, 0.5], ["Te", "8i", 0.2295, 0.2295, 0.3646]], "relaxed_in": "r²SCAN+rVV10", "starting_structure": "a calculated one from the Materials Project"}, "values": {"static_permittivity": null, "electronic_permittivity": null, "ionic_permittivity": null, "refractive_index": null, "principal_refractive_indices": null, "birefringence": null, "reflectance_below_the_gap": null, "electronic_polarisability_Å3_per_formula_unit": null, "static_permittivity_tensor": null, "electronic_permittivity_tensor": null, "born_charges_e": null, "infrared_active_frequencies_cm-1": null, "permittivity_that_each_adds": null, "other_optical_frequencies_cm-1": null, "highest_polar_longitudinal_frequency_cm-1": null}, "ground_state": {"method": "r²SCAN+rVV10", "program": "dft", "energy_above_hull_meV_per_atom": 0, "magnetic_order": "none"}, "notes_on_the_results": {"notes": ["The numbers that follow are only as calculated, and are too unsure to count as results. The response to a field didn't converge with the k-points. The DFT code puts the error of ε∞ at 4.4.", "Electronic permittivity ε∞, with the ions held: 13.67 in the plane of a and b and 13.41 along c, with a mean of 13.59. Well below the gap and above the vibrations, the mean gives a refractive index of 3.686, and the birefringence is 0.036, with the lower index for a field along c.", "Born charges in e, as means over directions: Cu +0.83, Hg +2.95 (principal values +2.41, +3.22 and +3.22), Si +2.13, Te −1.68 (principal values −2.66, −1.45 and −0.93).", "Static permittivity, with the ions free and the cell held: 17.6 in the plane of a and b and 15.2 along c, with a mean of 16.8. Of the 3.21 that the ions add to the mean permittivity, 0.96 comes from the vibration at 117 cm⁻¹ (kinetic energy 52% Te, 29% Hg and 19% Cu), 0.89 from that at 35 cm⁻¹ (44% Hg, 38% Te and 18% Cu) and 0.33 from that at 321 cm⁻¹ (88% Si and 11% Te). The polar vibrations' mean frequency, weighted by what each adds and taken over inverse squares, is 58 cm⁻¹.", "Optical vibrations at Γ, without the longitudinal shift, in cm⁻¹: 35* (×2), 52*, 65, 81* (×2), 117* (×2), 132, 137, 141*, 147*, 151, 163* (×2), 173, 178* (×2), 321* (×2), 356*. Those marked * are infrared-active. The lowest optical vibration's kinetic energy is 44% Hg, 38% Te and 18% Cu, and the highest one's 89% Si and 10% Te. With the field that a long polar wave brings, the highest frequency in any direction is 361 cm⁻¹.", "Spin–orbit coupling more than halves the gap in r²SCAN+rVV10, so these values, which leave it out, may be far off."]}, "run_times": {"this_property": ["r²SCAN+rVV10 finite-difference Γ-point phonons with their ground state (8 atoms, 200 k-points): 2.8 min on 16 vCPUs (AMD EPYC).", "r²SCAN DFPT permittivity and Born charges with their ground state (8 atoms, 200 k-points, 800-point k-mesh for the field's response in a reduced basis): 5.8 min on 16 vCPUs (Intel Xeon).", "r²SCAN DFPT permittivity and Born charges with their ground state (8 atoms, 800 k-points, 1,920-point k-mesh for the field's response in a reduced basis): 26 min on 32 vCPUs (AMD EPYC).", "Together these used 16 vCPU-hours."]}}